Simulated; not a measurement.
{"formula": "ZnSO4·7H2O", "space_group": "P2_12_12_1", "property": "relaxed structure and ground state", "method": {"name": "B3LYP", "program": "dft", "in_general": "The crystal is relaxed with density functional theory in a plane-wave PAW code, using B3LYP, a hybrid functional that was fitted to molecules, with a fifth of exact exchange, with spin. DFT starts from a learned potential's guess (PET-MAD or PET-OMat) where that lies near the starting structure, and from the starting structure too where the guess goes far. A few collinear magnetic orders are tried wherever a moment survives, and the relaxation keeps the starting symmetry unless such an order lowers it. All this is at 0 K, for perfectly ordered crystals, without zero-point energy, spin–orbit coupling, a Hubbard U or long-range dispersion forces. Here r²SCAN relaxes each crystal first and searches its magnetic orders. B3LYP then relaxes it again on a coarser k-mesh, and its energy is corrected to the usual mesh by the change that r²SCAN shows between the two. In HSE06, where we tested it, that leaves an error of about 2 meV per atom in an insulator, and up to 20 in a metal. Where both functionals give a crystal no moments and a gap of over 0.15 eV, and r²SCAN shows that the coarser mesh displaces its structure, that is corrected in the same way."}, "structure": {"cell": {"a": 6.829, "b": 12.048, "c": 12.261}, "sites": [["Zn", "4a", 0.0379, 0.0814, 0.3921], ["H", "4a", -0.014, 0.5167, 0.3724], ["H", "4a", 0.0241, 0.8966, 0.5249], ["H", "4a", 0.0317, 0.6364, 0.8944], ["H", "4a", 0.0414, 0.5634, 0.4868], ["H", "4a", 0.1011, 0.2671, 0.2768], ["H", "4a", 0.1286, 0.7651, 0.1998], ["H", "4a", 0.1052, 0.9031, -0.0041], ["H", "4a", 0.2275, 0.5842, 0.9433], ["H", "4a", 0.1751, 0.7802, 0.9665], ["H", "4a", 0.1997, 0.8819, 0.4436], ["H", "4a", 0.1927, 0.4208, 0.7253], ["H", "4a", 0.1987, 0.9196, 0.7245], ["H", "4a", 0.2429, 0.5433, 0.6857], ["H", "4a", 0.2562, 0.9553, 0.2447], ["S", "4a", 0.0034, 0.2186, 0.8184], ["O", "4a", -0.0009, 0.2398, 0.3261], ["O", "4a", 0.0121, 0.3419, 0.8219], ["O", "4a", 0.055, 0.4987, 0.4396], ["O", "4a", 0.0697, 0.1716, 0.923], ["O", "4a", 0.0759, 0.9216, 0.4553], ["O", "4a", 0.1129, 0.6307, 0.9596], ["O", "4a", 0.1335, 0.1775, 0.7284], ["O", "4a", 0.1992, 0.682, 0.7047], ["O", "4a", 0.1954, 0.0292, 0.2442], ["O", "4a", 0.2031, 0.8588, 0.9571], ["O", "4a", 0.2314, 0.536, 0.1734]], "relaxed_in": "B3LYP", "starting_structure": "a measured one from the Crystallography Open Database", "before_relaxation": {"space_group": "P2_12_12_1", "cell": {"a": 6.772, "b": 11.728, "c": 11.973}, "sites": [["Zn", "4a", 0.0399, 0.0777, 0.3939], ["H", "4a", 0.015, 0.518, 0.374], ["H", "4a", 0.026, 0.885, 0.496], ["H", "4a", 0.038, 0.631, 0.903], ["H", "4a", 0.06, 0.568, 0.475], ["H", "4a", 0.085, 0.254, 0.271], ["H", "4a", 0.092, 0.754, 0.193], ["H", "4a", 0.122, 0.904, 0.005], ["H", "4a", 0.176, 0.585, 0.945], ["H", "4a", 0.186, 0.81, 0.965], ["H", "4a", 0.197, 0.871, 0.432], ["H", "4a", 0.21, 0.436, 0.714], ["H", "4a", 0.216, 0.912, 0.724], ["H", "4a", 0.238, 0.542, 0.695], ["H", "4a", 0.246, 0.964, 0.25], ["S", "4a", 0.0092, 0.2266, 0.817], ["O", "4a", 0.0047, 0.2392, 0.3293], ["O", "4a", 0.0171, 0.3511, 0.814], ["O", "4a", 0.0657, 0.5097, 0.4376], ["O", "4a", 0.0737, 0.1851, 0.9247], ["O", "4a", 0.0737, 0.9147, 0.4512], ["O", "4a", 0.1091, 0.627, 0.96], ["O", "4a", 0.1369, 0.1803, 0.7287], ["O", "4a", 0.1924, 0.6886, 0.7047], ["O", "4a", 0.1939, 0.0288, 0.2485], ["O", "4a", 0.2032, 0.8642, 0.964], ["O", "4a", 0.2269, 0.5318, 0.1726]]}}, "values": {"volume_Å3_per_atom": 9.34, "density_g_per_cm3": 1.89, "formation_energy_eV_per_atom": -1.134, "band_gap_eV": 6.72, "least_direct_gap_eV": 6.75, "magnetic_order": "none"}, "measured": ["The calculation began from the structure of COD 9017540 (Anderson et al., Mineralogical Magazine, 2005)."], "notes_on_the_results": {"notes": ["Relaxed ZnSO₄·7H₂O: space group P2_12_12_1, 108 atoms in the primitive cell, 9.34 Å³ per atom, 1.89 g/cm³", "Neighbours: Zn has 6 O at 2.07 to 2.20 Å [ZnO₆ octahedron, angles 87 to 94°]. H1, H3, H4, H6, H7, H8, H9, H11, H12 and H14 have 1 O at 0.97 to 0.98 Å, and face 1 O at 1.77 to 1.96 Å (O–H···O 161 to 173°). H2 has 1 O at 0.97 Å, and faces 1 O at 2.01 Å (O–H···O 166°). H5, H10 and H13 have 1 O at 0.98 Å, and face 1 O at 1.71 to 1.74 Å (O–H···O 172 to 179°). S has 4 O at 1.47 to 1.50 Å. O1, O5, O6, O9, O10 and O11 have 2 H at 0.97 to 0.98 Å (105 to 110° apart) and 1 Zn at 2.07 to 2.20 Å. O2, O4, O7 and O8 have 1 S at 1.47 to 1.50 Å. O3 has 2 H at 0.97 and 0.98 Å (106° apart).", "The strongest bonds, judged by their lengths, form separate ZnO₆H₁₂, SO₄ and H₂O groups, and the shortest contact between those is H–O at 1.71 Å. Between atoms other than H it is O–O at 2.70 Å.", "DFT ends in this structure both from the starting structure and from a learned potential's guess. Those two relaxations were in r²SCAN, from whose result B3LYP went on.", "Formation energy: −1.134 eV per atom, from hcp Zn (space group P6_3/mmc), H₂ molecules, orthorhombic S₈ (space group Fddd) and O₂ molecules.", "Magnetism: no moments.", "r²SCAN had relaxed the crystal to 8.80 Å³ per atom.", "Band gap (B3LYP): 6.72 eV, indirect, from a point near k = (0.33, 0, 0) to Γ. The least direct gap is 6.75 eV, at Γ. On this structure r²SCAN's gap is 5.26 eV, and its least direct gap is 5.28 eV. Here k is in the reciprocal axes of the conventional cell."]}, "run_times": {"this_calculation": ["The learned potential PET-MAD, first guess at the structure, which DFT may not use (108 atoms): 69 s on 4 vCPUs (Intel Xeon).", "r²SCAN single point, 3 runs (108 atoms): from 26 s to 41 s (both of those: 12 k-points, spin-polarised) on 16 vCPUs, summing to 1.8 min.", "r²SCAN single point (108 atoms, 4 k-points): 21 s on 4 vCPUs (AMD EPYC).", "r²SCAN relaxation, 4 runs (108 atoms): from 20 s (12 k-points, 3 steps) to 58 s (12 k-points, 8 steps) on 16 vCPUs, summing to 2.8 min.", "B3LYP relaxation (108 atoms, 4 k-points, 7 steps): 89 s on 32 vCPUs (Intel Xeon).", "r²SCAN single point with band energies, 2 runs (108 atoms, 12 k-points): 55 s (bands at 47 k-points) and 1.9 min (bands at 10 k-points) on 16 vCPUs.", "B3LYP single point with band energies (108 atoms, 4 k-points, bands at 1 k-point): 70 s on 32 vCPUs (AMD EPYC).", "Together these used 3.5 vCPU-hours."]}}